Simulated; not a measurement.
{"formula": "Zr4SnGeC2", "space_group": "P-6m2", "property": "Mössbauer parameters", "of": {"nucleus": "119Sn"}, "method": {"name": "r²SCAN", "program": "dft", "known_error": "In our tests its isomer shifts missed 27 measured ones by 0.12 mm/s on average, and its splittings were typically a quarter off, and too large for tin(II)."}, "notes": ["The parameters are for atoms at rest. Velocities are for the γ ray of 23.87 keV. The splitting has the sign of eQVzz, for the excited level's tabulated quadrupole moment Q of −132 mb (Stone, IAEA, INDC(NDS)-0833, 2021).", "The isomer shift is against CaSnO₃ or SnO₂, from the density at the nucleus by a straight line that is fitted to the measured shifts of 27 sites. How well it ranks similar crystals hasn't been tested.", "Spin–orbit coupling is left out, which can move the gradients at and beside Sn. In our tests it moved some heavy elements' by next to nothing, and Bi's in Bi₂Se₃ by over half."], "structure": {"cell": {"a": 3.362, "c": 14.15}, "sites": [["Zr", "2g", 0, 0, 0.3492], ["Zr", "2h", "1/3", "2/3", 0.1711], ["Sn", "1a", 0, 0, 0], ["Ge", "1d", "1/3", "2/3", 0.5], ["C", "2i", "2/3", "1/3", 0.2599]], "relaxed_in": "r²SCAN", "starting_structure": "a calculated one from the Open Quantum Materials Database"}, "values": {"sites": {"Sn": {"isomer_shift_mm_per_s": 2.07, "quadrupole_splitting_mm_per_s": 2.65, "Vzz_1e21_V_per_m2": -32.0, "asymmetry": 0, "Vzz_axis": "along c"}}}, "ground_state": {"method": "r²SCAN", "program": "dft", "energy_above_hull_meV_per_atom": 41, "magnetic_order": "none"}, "notes_on_the_results": {"notes": ["By Löwdin's projections, Sn's valence shell holds 1.45 s and 2.86 p electrons, of which the p orbital along the axis of Vzz holds 1.22 electrons, and the two across it 0.82 each on average. These counts move charge from anions to cations, so they compare only between sites with like neighbours, and to about 0.03 electron. In our tests such counts followed large changes of a gradient, but not always those of about 10%. In a few test crystals an s electron was worth about +3.6 mm/s of shift, and a p electron −0.4."]}, "run_times": {"this_property": ["r²SCAN single point with electric field gradients (8 atoms, 3,456 k-points): 14 s on 16 vCPUs (AMD EPYC).", "r²SCAN single point with electric field gradients (8 atoms, 1,805 k-points): 25 s on 4 vCPUs (AMD EPYC).", "r²SCAN single point (8 atoms, 900 k-points): 25 s on 4 vCPUs (AMD EPYC).", "Together these used 7.1 vCPU-minutes."]}}